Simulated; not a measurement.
{"step": "Ta(NH)I3* + H* → Ta(NH)I2* + HI*", "face": "ε-TaN(10-11)", "about": "Part of a network of reactions for the thermal atomic layer deposition of TaN on itself. The slab was cut from the crystal at rev-vdW-DF2's lattice (a = 5.210, c = 2.913 Å), and is 9.2 Å thick, with its lowest 58% of atoms held and N outermost. In rev-vdW-DF2 it had the lowest surface energy of 12 endings with the film's own formula, of 4 low-index faces that aren't polar, each in its smallest cell. In rev-vdW-DF2's tests of this slab with Cl, CO and an adatom, a finer k-mesh than the energies' moved an energy of adsorption by up to 0.02 eV (0.7%), a wider cell (where the site was the same) by 0.006 eV (0.3%), and more held layers by 0.03 eV (1.1%), where the percentages are of those energies' mean size. Vibrations are taken on a rigid slab, so by the reduced mass the stretch of a bond to one of its N, other than H's, can be a quarter or more too low. The film is taken to be this form of the crystal, though it may grow in another, or be amorphous.", "method": "Plane-wave PAW DFT in our DFT code. rev-vdW-DF2 made the structures and vibrations, from starts that learned potentials proposed, and r²SCAN+rVV10, optB88-vdW and RPBE are single points on those structures. optB88-vdW is close kin to rev-vdW-DF2, so their agreement shows little, and RPBE has no dispersion, so it binds large fragments too weakly. A star marks what is adsorbed. Each fragment is alone in its cell on a clean face, where a film that grows is crowded and rough. Energies are electronic, with no zero-point energy unless they say so. The slab is Ta48N48, with its lowest 56 atoms held, in a cell of 1.12 nm² by 30 Å, with a dipole correction. Its k-mesh is 2×2 shifted for structures and 3×3 shifted for energies, which are extrapolated from a Gaussian smearing of 0.2 eV. Each energy had a search for lower electronic states. rev-vdW-DF2's also tested for a magnet, and the other methods have spin only where it found one. Wavenumbers are with the slab held still, so by the reduced mass the stretch of a bond to one of its atoms is too low, by up to about half where that atom is much the lighter. Reactants and products are each at their lowest found, and apart, from runs that aren't among those timed here. Atoms count as bonded within 1.22 times the sum of their covalent radii plus 0.1 Å, and hollows of different stacking aren't told apart.", "search": "The learned potential PET-MAD began 36 scans and 80 guesses with the bonds half made, and refined the lowest. A second search began from a low pose of Ta(NH)I3* that DFT had relaxed. DFT tried 2 of the lowest paths, and a lower one may exist. Moves between sites and conformers are taken to be faster than the step. One calculator jumped between all these structures, which is the likely cause of any warning on its trajectory's energy.", "known_errors": ["Against 15 barriers of small molecules on Ru, Rh, Ir and NiAl, derived from measurements (three are those of functionals that match molecular beams, one of them RPBE), the mean absolute error was 0.41 eV (46% of the mean size) in rev-vdW-DF2, 0.50 (55%) in r²SCAN+rVV10, 0.35 (39%) in optB88-vdW and 0.16 (18%) in RPBE. On average rev-vdW-DF2 put the 7 from the gas 0.56 eV (77%) too low, the 5 splittings on the surface 0.29 eV (31%) too low and the 3 recombinations 0.28 eV (22%) too high. In rev-vdW-DF2, 29 differences between them of over 0.2 eV (0.87 on average) were 58% off, and 86% had the right sign. So rev-vdW-DF2 missed our pass mark (0.2 eV and 25%, with differences under 50% off and 85% right in sign). RPBE met it. Trends between faces are barely tested. No measured case had a halogen, a precursor or a large ligand, or was on Mo or a silicide.", "In all 26 whole reactions that were checked against tabulated enthalpies (of metal halides, carbonyls and RuO₄), all four methods put the way from the gaseous precursor to the film too far uphill, by a mean 1.6 to 1.9 eV a molecule (47% to 57% of the mean size). Their spread doesn't show this error, and how it's shared among the steps is unknown.", "A random 162 steps were searched again on PET-MAD alone, about three times as hard and from another seed. In rev-vdW-DF2 its top was over 0.1 eV lower (about 14% of a typical barrier) in 24, and that much higher in 11. Only 10 of the lower ones were converged saddles that lead to the products, and those were at most 0.5 eV lower.", "As a test of the program alone, VASP made r²SCAN+rVV10 single points on the same structures for 1099 steps of smaller fragments without spin. Its barriers differed from our DFT code's by a mean 0.004 eV (0.6% of their mean size), and by at most 0.03."], "outcome": "The top is a saddle that was converged on DFT's forces, with a negative curvature along its mode. DFT relaxations from its two sides gave the structures before and after it. Those could stop at 0.05 eV/Å, so either may be a shelf and no true minimum.", "reaction_energy_eV": {"rev-vdW-DF2": 0.61, "r²SCAN+rVV10": 0.6, "optB88-vdW": 0.66, "RPBE": 0.74, "range": "0.14 eV, 21% of their mean size (0.06 eV without RPBE)", "signs": "agree"}, "in_rev-vdW-DF2": {"apart": {"Ta(NH)I3*": "Ta to 1 N and 2 Ta; I to 2 Ta; N to 1 Ta", "H*": "H to 2 Ta", "Ta(NH)I2*": "Ta to 1 N and 4 Ta; I to 1 Ta; N to 2 Ta", "HI*": "I to 2 Ta"}, "along_the_path": {"before": {"eV_against_the_top_on_the_structures_mesh": -1.05, "parting_Ta1–I2_Å": 3.39, "forming_I2–H7_Å": 2.76, "bonded": "Ta to 2 N and 3 Ta; I to 1 Ta (×2); N to 2 Ta; H to 1 N"}, "top": {"eV_against_the_top_on_the_structures_mesh": 0.0, "parting_Ta1–I2_Å": 4.53, "forming_I2–H7_Å": 1.73, "bonded": "Ta to 2 N and 3 Ta; I to 1 Ta (×2); N to 2 Ta"}, "after": {"eV_against_the_top_on_the_structures_mesh": -0.48, "parting_Ta1–I2_Å": 4.89, "forming_I2–H7_Å": 1.77, "bonded": "Ta to 2 N and 4 Ta; I to 1 Ta (×2); N to 2 Ta"}}, "at_the_top": {"bonds_to_the_slab_Å": {"Ta1–N(s)": [2.3, 2.3], "Ta1–Ta(s)": [2.58, 3.1, 3.15], "I2–Ta(s)": [2.93], "I4–Ta(s)": [2.88], "N5–Ta(s)": [2.14, 2.22]}, "own_bonds_Å": {"Ta1–I3": 2.72, "Ta1–I4": 2.87, "Ta1–N5": 1.99, "N5–H6": 1.02, "I2–H7": 1.73}, "bader_charge_e": -0.41, "bader_charges_e": {"Ta1": 1.65, "I2": -0.11, "I3": -0.51, "I4": -0.49, "N5": -1.45, "H6": 0.38, "H7": 0.11}, "work_function_eV": {"clean": 4.28, "with_it": 4.44}, "d_band_centre_of_the_bonded_atoms_when_clean_eV": 0.88, "largest_move_of_a_slab_atom_Å": 0.19, "wavenumbers_cm-1": "601i 21 29 38 44 55 68 88 97 104 126 144 192 383 385 466 591 625 723 1399 3369", "structure_Å": "Ta1 0.00 0.00 1.14; I2 2.05 3.89 2.25; I3 -0.40 1.11 3.60; I4 1.89 -1.88 2.20; N5 -1.83 -0.62 0.67; H6 -2.37 -1.17 1.35; H7 0.93 3.83 0.93; Ta(s) -1.19 -1.62 -1.21; Ta(s) 0.79 1.10 -1.06; N(s) 0.81 -0.94 -0.79; Ta(s) -2.48 1.06 -0.49; N(s) -0.71 1.92 0.10; Ta(s) 3.01 3.66 -0.51; Ta(s) 2.96 -1.55 -0.45"}}, "doubts": ["Some of these results are doubtful; see the notes after them."], "notes_on_the_results": {"doubts": ["Ta(NH)I3* has a pose 1.19 eV lower in rev-vdW-DF2 that counts as broken, though its Ta–I distance is only 3.69 Å, so its energy depends on where a bond is taken to end."]}, "run_times": ["a search for a fragment's poses with the learned potential PET-MAD (102 atoms): 964 s on 16 vCPUs (Intel Xeon).", "a search for a step's saddles with the learned potential PET-MAD, 2 runs (103 atoms): 2,508 to 5,291 s each on 16 vCPUs (AMD EPYC, Intel Xeon).", "rev-vdW-DF2 search for a saddle and its ends in our DFT code, with the learned potential PET-MAD choosing the steps, 2 runs (103 atoms): 1,168 to 3,507 s each on 16 vCPUs (AMD EPYC, Intel Xeon).", "rev-vdW-DF2 relaxation of a slab in our DFT code (96 atoms): 72 s on 16 vCPUs (AMD EPYC).", "rev-vdW-DF2 single point on a slab in our DFT code, with a search for lower electronic states, 3 runs (96 to 103 atoms): 60 to 1,502 s each on 16 vCPUs (AMD EPYC, Intel Xeon).", "r²SCAN+rVV10 single point on a slab in our DFT code, with a search for lower electronic states, 2 runs (96 to 103 atoms): 316 to 380 s each on 16 vCPUs (AMD EPYC).", "optB88-vdW single point on a slab in our DFT code, with a search for lower electronic states, 2 runs (96 to 103 atoms): 140 to 165 s each on 16 vCPUs (AMD EPYC).", "RPBE single point on a slab in our DFT code, with a search for lower electronic states, 2 runs (96 to 103 atoms): 107 to 119 s each on 16 vCPUs (AMD EPYC, Intel Xeon).", "rev-vdW-DF2 relaxation of a held top in our DFT code, with the learned potential PET-MAD choosing the steps (103 atoms): 216 s on 16 vCPUs (Intel Xeon).", "rev-vdW-DF2 force constants of an adsorbate by finite differences in our DFT code, 2 runs (103 atoms): 574 to 937 s each on 16 vCPUs (AMD EPYC, Intel Xeon)."]}